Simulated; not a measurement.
{"formula": "Cs3Bi2Br6Cl3", "space_group": "P-3m1", "property": "relaxed structure and formation energy", "method": {"name": "r²SCAN+rVV10", "program": "dft"}, "notes": ["A learned potential took the relaxation's first steps, and DFT finished it. No distortion of lower symmetry was looked for, except any that an order of spins or orbitals brings, so the crystal may be unstable against one.", "The values with spin–orbit coupling rest on a further run, with no atom moved. All the others leave it out. In our tests on four compounds of Pb, formation energies lay 0.12 eV per atom below measured enthalpies on average without the coupling, and 0.03 below with it.", "The hull is built from a list of measured and predicted phases of these elements, in the same method. Most of those were relaxed by a learned potential and then loosely by DFT, which in a few left the potential's cell as it was.", "Without spin–orbit coupling, which lowers free atoms of Tl, Pb, Bi and Po, the cohesive energy is too high.", "A label such as Cs1 counts that element's sites, in the structure's order.", "The formation energy is relative to bcc Cs, rhombohedral Bi, solid Br₂ and Cl₂ molecules.", "Our list of phases has no other structure of this formula, so none was compared.", "Without spin–orbit coupling, the gap in r²SCAN+rVV10 of a compound of Pb, Bi or Po can be far wider than the real one, as it is in PbTe and Bi₂Te₃.", "With spin–orbit coupling a gap in r²SCAN+rVV10 is usually too narrow, so it needn't be nearer the real one than the gap without."], "structure": {"cell": {"a": 7.783, "c": 9.575}, "sites": [["Cs", "1a", 0, 0, 0], ["Cs", "2d", "1/3", "2/3", 0.3312], ["Bi", "2d", "1/3", "2/3", 0.8184], ["Br", "6i", 0.1632, 0.8368, 0.664], ["Cl", "3e", 0.5, 0, 0]], "relaxed_in": "r²SCAN+rVV10", "before_relaxation": {"source": "a calculated one, made by putting other elements into a structure from the Materials Project or the Crystallography Open Database and relaxing it with the learned potential PET-OMat", "space_group": "P-3m1", "cell": {"a": 8.079, "c": 9.894}, "sites": [["Cs", "1a", 0, 0, 0], ["Cs", "2d", "1/3", "2/3", 0.3329], ["Bi", "2d", "1/3", "2/3", 0.8282], ["Br", "6i", 0.169, 0.831, 0.6734], ["Cl", "3e", 0.5, 0, 0]]}}, "values": {"formation_energy_eV_per_atom": -1.554, "energy_above_hull_meV_per_atom": 0, "cohesive_energy_eV_per_atom": 3.0, "band_gap_eV": 2.91, "gap_is_direct": false, "least_direct_gap_eV": 2.93, "density_g_per_cm3": 4.64, "volume_Å3_per_atom": 35.88, "magnetic_order": "none", "formation_energy_with_spin_orbit_eV_per_atom": -1.501, "band_gap_with_spin_orbit_eV": 2.04, "least_direct_gap_with_spin_orbit_eV": 2.2, "dimensions_of_bonding": 3, "is_polar": false, "nearest_neighbours_Å": {"Bi–Br": 2.73, "Bi–Cl": 2.84, "Cs–Cl": 3.89}, "neighbours": {"Cs1": "6 Cl at 3.89 Å and 6 Br at 3.90 Å [CsCl₆Br₆ cuboctahedron]", "Cs2": "3 Cl at 3.89 Å and 9 Br (6 at 3.89 and 3 at 3.93 Å) [CsCl₃Br₉ cuboctahedron]", "Bi": "3 Br at 2.73 Å and 3 Cl at 2.84 Å", "Br": "1 Bi at 2.73 Å and 4 Cs (2 at 3.89, 1 at 3.90 and 1 at 3.93 Å)", "Cl": "2 Bi at 2.84 Å (180° apart) and 4 Cs at 3.89 Å"}, "lowest_mixture_of_other_formulas": [{"formula": "Cs3Bi2Br9", "space_group": "P6_3/mmc", "share_of_atoms": 0.667, "formation_energy_eV_per_atom": -1.427, "structure_is_by_analogy": true}, {"formula": "Cs3Bi2Cl9", "space_group": "Pnma", "share_of_atoms": 0.333, "formation_energy_eV_per_atom": -1.798, "structure_is_from": "the Materials Project"}], "energy_above_that_mixture_meV_per_atom": -4}, "notes_on_the_results": {"notes": ["Through its 3 Br and 3 Cl, Bi shares corners with 3 Bi (Bi–Cl–Bi 180°). That count leaves out Cs.", "The Cs₃Bi₂Br₉ in the mixture lies 4 meV per atom below a measured form, which is in space group P-3m1 (COD 2106376).", "No moments survive from a start with parallel spins.", "The band gap is indirect, from a point near k = (0.09, 0.09, 0) to Γ. At their nearest, the two edges' k-points lie 0.14 Å⁻¹ apart. The least direct gap lies at Γ. Here k is in the reciprocal axes of the conventional cell."], "on_the_method": {"known_error": "On compounds with a large volume per atom in our tests, it missed measured formation enthalpies by 0.06 eV per atom and volumes by 1.7% on average. Its competing phases and elements may have used any of our builds. Put on one zero, their energies agreed within 0.13 meV per atom in nine of ten, but about one magnetic run in fifty ended in another state."}}, "run_times": {"relaxation_and_ground_state": ["The learned potential PET-MAD, first guess at the structure, which DFT may not use (14 atoms): 12 s on 4 vCPUs (Intel Xeon).", "r²SCAN+rVV10 single point, 2 runs (14 atoms, 18 k-points): 7 s and 15 s (spin-polarised) on 4 vCPUs (Intel Xeon).", "r²SCAN+rVV10 relaxation (14 atoms, 18 k-points, 7 steps): 22 s on 4 vCPUs (Intel Xeon).", "r²SCAN+rVV10 relaxation (14 atoms, 100 k-points, 2 steps): 8 s on 16 vCPUs (AMD EPYC).", "r²SCAN+rVV10 single point with band energies (14 atoms, 18 k-points, bands at 45 k-points): 8 s on 16 vCPUs (AMD EPYC).", "r²SCAN+rVV10 single point with band energies (14 atoms, 18 k-points, bands at 15 k-points): 16 s on 4 vCPUs (Intel Xeon).", "r²SCAN+rVV10+SOC single point with band energies, 2 runs (14 atoms, 18 k-points): 7 s (with a search for the band edges over many further k-points) and 9 s (bands at 11 k-points) on 16 vCPUs (AMD EPYC).", "Together these used 13 vCPU-minutes."]}}